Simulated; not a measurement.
{"formula": "EuO", "space_group": "Fm-3m", "property": "sound speeds, the Debye temperature, and rough estimates of the thermal conductivity", "method": {"name": "Christoffel's equation for sound, starting from the crystal as relaxed in BEEF-vdW", "program": "VASP 6.6.1", "run_in": "BEEF-vdW", "by_quantity": ["Debye temperature, longitudinal speed of sound, transverse speed of sound: BEEF-vdW, from the elastic constants"], "in_general": "The elastic constants, from strained cells in the ground state's own method, give the speeds and the Debye temperature. Cahill's model gives the conductivity of a glass, and Slack's formula a rough one for the crystal, with no scattering calculated and the anharmonicity guessed from Poisson's ratio. In our test on 51 measured crystals, with r²SCAN's elastic constants, Slack's was typically off by a factor of 2.6, either way. The ground state's own program gives the stresses. Our own scripts fit the elastic constants to them, and apply the published formulas.", "caveats": ["The ground state's runs didn't search the filling of the open d or f shell, so a state of lower energy, perhaps with a gap, may have been missed."]}, "values": {"longitudinal_sound_speed_of_a_polycrystal_in_km/s": 4.53, "shear_sound_speed_of_a_polycrystal_in_km/s": 2.68, "Debye_mean_of_the_sound_speeds_in_km/s": 2.96, "highest_sound_speed_in_any_direction_in_km/s": 4.71, "lowest_sound_speed_in_any_direction_in_km/s": 2.54, "acoustic_impedance_of_a_polycrystal_in_MRayl": 37.4, "Debye_temperature_from_the_elastic_constants_in_K": 344, "least_lattice_thermal_conductivity_at_300_K_by_Cahill's_model_in_W/(m_K)": 0.77, "lattice_thermal_conductivity_at_300_K_by_Slack's_formula_in_W/(m_K)": null}, "structure": {"cell": {"a": 5.132}, "sites": [["Eu", "4a", 0, 0, 0], ["O", "4b", 0.5, 0.5, 0.5]], "relaxed_in": "BEEF-vdW", "starting_structure": "a measured one from the Crystallography Open Database"}, "notes_on_the_results": {"notes": ["Sound, from the elastic constants by VASP's BEEF-vdW: in a polycrystal 4.53 km/s lengthwise and 2.68 in shear, from a bulk modulus of 90.3 GPa, a shear modulus of 59.1 GPa and a density of 8.25 g/cm³. Its acoustic impedance is 37.4 MRayl.", "The three waves' speeds in km/s are 4.71, 2.54 and 2.54 along a. Over all directions they range from 2.54 to 4.71.", "Debye temperature: 344 K, from a mean speed of 2.96 km/s, which is over the single crystal's directions and weights the slowest waves most.", "Cahill's model gives 0.77 W/(m K) at 300 K for the conductivity that its lattice would have as a glass, which is roughly the least that it could have.", "In BEEF-vdW it is a metal, whose electrons carry and scatter heat, so Slack's estimate is left out."]}, "run_times": {"this_calculation": ["The learned potential PET-OMat, finite-difference Hessian to precondition DFT's relaxation, 3 runs (2 atoms): 1 s each on 4 vCPUs (AMD EPYC), summing to 3 s.", "VASP, BEEF-vdW relaxation in a fixed cell for the elastic constants, 3 runs (2 atoms, 23×23×23 k-mesh, spin-polarised, 1 step): 73 s to 6.0 min each on 16 vCPUs (Intel Xeon), summing to 13 min.", "Together these used 3.4 vCPU-hours."]}}